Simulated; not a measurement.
{"series": "Ions by the loss of H from AlHX, in the gas", "what_changes": "the ligand X", "about": "These values are gathered from the members' own records, and the series may have further members that aren't given here. A pair of members is compared in the methods that have both. The methods disagree on it if two put it in opposite orders, each by more than any stated margin, and it's otherwise too close to tell if one is within that margin. Signs are counted likewise. A percentage is null where the mean size is within the margin. Agreement between methods doesn't show that they're right.", "quantities": [{"quantity": "the threshold at 0 K of dissociative attachment, with the electron on what is lost, in eV", "methods_and_checks": ["A threshold is the least energy that an electron has to bring for the parts at rest, with no barrier or resonance calculated, and a negative one means that the step gives out energy. Single points in PySCF, in a triple-zeta basis with diffuse functions (quadruple zeta for CCSD(T)), on ωB97X-D3(BJ) structures, with a shared spin–orbit shift and, unless the value is vertical, zero-point energy. A member may never have been made. Each ion has the lowest form that any start reached. Other isomers weren't searched for, and may lie lower. Thresholds of attachment aren't checked against measurements."], "members": [{"member": "e⁻ + AlCpH → AlCp + H⁻ (X = Cp)", "ωB97M-V": 0.27, "PBE0-D3(BJ)": 0.62, "r²SCAN-D4": 0.71, "B2GP-PLYP-D3(BJ)": 0.6, "CCSD(T)": 0.41}, {"member": "e⁻ + AlH2 → AlH + H⁻ (X = H)", "ωB97M-V": 1.16, "PBE0-D3(BJ)": 1.52, "r²SCAN-D4": 1.63, "B2GP-PLYP-D3(BJ)": 1.54, "CCSD(T)": 1.31}, {"member": "e⁻ + AlHMe → AlMe + H⁻ (X = Me)", "ωB97M-V": 1.07, "PBE0-D3(BJ)": 1.42, "r²SCAN-D4": 1.52, "B2GP-PLYP-D3(BJ)": 1.43, "CCSD(T)": 1.21}, {"member": "e⁻ + AlHEt → AlEt + H⁻ (X = Et)", "ωB97M-V": 1.12, "PBE0-D3(BJ)": 1.47, "r²SCAN-D4": 1.57, "B2GP-PLYP-D3(BJ)": 1.47, "CCSD(T)": 1.25}, {"member": "e⁻ + AlH(nPr) → Al(nPr) + H⁻ (X = nPr, propyl)", "ωB97M-V": 1.14, "PBE0-D3(BJ)": 1.48, "r²SCAN-D4": 1.59, "B2GP-PLYP-D3(BJ)": 1.48, "CCSD(T)": 1.26}, {"member": "e⁻ + AlH(iPr) → Al(iPr) + H⁻ (X = iPr, isopropyl)", "ωB97M-V": 1.12, "PBE0-D3(BJ)": 1.46, "r²SCAN-D4": 1.57, "B2GP-PLYP-D3(BJ)": 1.46, "CCSD(T)": 1.24}, {"member": "e⁻ + AlH(nBu) → Al(nBu) + H⁻ (X = nBu, butyl)", "ωB97M-V": 1.15, "PBE0-D3(BJ)": 1.51, "r²SCAN-D4": 1.62, "B2GP-PLYP-D3(BJ)": 1.48, "CCSD(T)": 1.27}, {"member": "e⁻ + AlH(iBu) → Al(iBu) + H⁻ (X = iBu, isobutyl)", "ωB97M-V": 1.15, "PBE0-D3(BJ)": 1.5, "r²SCAN-D4": 1.61, "B2GP-PLYP-D3(BJ)": 1.5, "CCSD(T)": 1.28}, {"member": "e⁻ + AlH(tBu) → Al(tBu) + H⁻ (X = tBu, tert-butyl)", "ωB97M-V": 1.12, "PBE0-D3(BJ)": 1.45, "r²SCAN-D4": 1.56, "B2GP-PLYP-D3(BJ)": 1.45, "CCSD(T)": 1.24}, {"member": "e⁻ + AlH(CF3) → Al(CF3) + H⁻ (X = CF3, trifluoromethyl)", "ωB97M-V": 0.95, "PBE0-D3(BJ)": 1.34, "r²SCAN-D4": 1.45, "B2GP-PLYP-D3(BJ)": 1.33, "CCSD(T)": 1.1}, {"member": "e⁻ + AlH(vinyl) → Al(vinyl) + H⁻ (X = vinyl, vinyl)", "ωB97M-V": 1.06, "PBE0-D3(BJ)": 1.42, "r²SCAN-D4": 1.52, "B2GP-PLYP-D3(BJ)": 1.43, "CCSD(T)": 1.21}, {"member": "e⁻ + AlHPh → AlPh + H⁻ (X = Ph)", "ωB97M-V": 1.07, "PBE0-D3(BJ)": 1.42, "r²SCAN-D4": 1.54, "B2GP-PLYP-D3(BJ)": 1.42, "CCSD(T)": 1.23}, {"member": "e⁻ + AlH(SiH3) → Al(SiH3) + H⁻ (X = SiH3, silyl)", "ωB97M-V": 1.28, "PBE0-D3(BJ)": 1.62, "r²SCAN-D4": 1.74, "B2GP-PLYP-D3(BJ)": 1.63, "CCSD(T)": 1.41}, {"member": "e⁻ + AlH(SiMe3) → Al(SiMe3) + H⁻ (X = SiMe3, trimethylsilyl)", "ωB97M-V": 1.46, "PBE0-D3(BJ)": 1.78, "r²SCAN-D4": 1.9, "B2GP-PLYP-D3(BJ)": 1.77, "CCSD(T)": 1.56}, {"member": "e⁻ + AlHF → AlF + H⁻ (X = F)", "ωB97M-V": 0.46, "PBE0-D3(BJ)": 0.85, "r²SCAN-D4": 0.96, "B2GP-PLYP-D3(BJ)": 0.87, "CCSD(T)": 0.65}, {"member": "e⁻ + AlHCl → AlCl + H⁻ (X = Cl)", "ωB97M-V": 0.58, "PBE0-D3(BJ)": 0.96, "r²SCAN-D4": 1.07, "B2GP-PLYP-D3(BJ)": 0.96, "CCSD(T)": 0.76}, {"member": "e⁻ + AlHBr → AlBr + H⁻ (X = Br)", "ωB97M-V": 0.6, "PBE0-D3(BJ)": 0.97, "r²SCAN-D4": 1.08, "B2GP-PLYP-D3(BJ)": 0.97, "CCSD(T)": 0.78}, {"member": "e⁻ + AlHI → AlI + H⁻ (X = I)", "ωB97M-V": 0.65, "PBE0-D3(BJ)": 1.02, "r²SCAN-D4": 1.12, "B2GP-PLYP-D3(BJ)": 1.01, "CCSD(T)": 0.83}, {"member": "e⁻ + AlH(NCO) → Al(NCO) + H⁻ (X = NCO, isocyanato)", "ωB97M-V": 0.65, "PBE0-D3(BJ)": 1.03, "r²SCAN-D4": 1.14, "B2GP-PLYP-D3(BJ)": 1.04, "CCSD(T)": 0.83}, {"member": "e⁻ + AlH(NH2) → Al(NH2) + H⁻ (X = NH2, amido)", "ωB97M-V": 0.84, "PBE0-D3(BJ)": 1.21, "r²SCAN-D4": 1.31, "B2GP-PLYP-D3(BJ)": 1.23, "CCSD(T)": 1.02}, {"member": "e⁻ + AlH(NHMe) → Al(NHMe) + H⁻ (X = NHMe, methylamido)", "ωB97M-V": 0.88, "PBE0-D3(BJ)": 1.24, "r²SCAN-D4": 1.34, "B2GP-PLYP-D3(BJ)": 1.26, "CCSD(T)": 1.05}, {"member": "e⁻ + AlH(NHtBu) → Al(NHtBu) + H⁻ (X = NHtBu, tert-butylamido)", "ωB97M-V": 0.86, "PBE0-D3(BJ)": 1.23, "r²SCAN-D4": 1.34, "B2GP-PLYP-D3(BJ)": 1.24, "CCSD(T)": 1.04}, {"member": "e⁻ + AlH(NMe2) → Al(NMe2) + H⁻ (X = NMe2, dimethylamido)", "ωB97M-V": 0.86, "PBE0-D3(BJ)": 1.21, "r²SCAN-D4": 1.31, "B2GP-PLYP-D3(BJ)": 1.23, "CCSD(T)": 1.04}, {"member": "e⁻ + AlH(NEtMe) → Al(NEtMe) + H⁻ (X = NEtMe, ethylmethylamido)", "ωB97M-V": 0.85, "PBE0-D3(BJ)": 1.21, "r²SCAN-D4": 1.31, "B2GP-PLYP-D3(BJ)": 1.22, "CCSD(T)": 1.03}, {"member": "e⁻ + AlH(NEt2) → Al(NEt2) + H⁻ (X = NEt2, diethylamido)", "ωB97M-V": 0.86, "PBE0-D3(BJ)": 1.21, "r²SCAN-D4": 1.32, "B2GP-PLYP-D3(BJ)": 1.24, "CCSD(T)": 1.05}, {"member": "e⁻ + AlH(NiPr2) → Al(NiPr2) + H⁻ (X = NiPr2, diisopropylamido)", "ωB97M-V": 0.84, "PBE0-D3(BJ)": 1.18, "r²SCAN-D4": 1.29, "B2GP-PLYP-D3(BJ)": 1.21, "CCSD(T)": 1.02}, {"member": "e⁻ + AlH(OH) → Al(OH) + H⁻ (X = OH, hydroxo)", "ωB97M-V": 0.54, "PBE0-D3(BJ)": 0.93, "r²SCAN-D4": 1.03, "B2GP-PLYP-D3(BJ)": 0.94, "CCSD(T)": 0.73}, {"member": "e⁻ + AlH(OMe) → Al(OMe) + H⁻ (X = OMe, methoxo)", "ωB97M-V": 0.52, "PBE0-D3(BJ)": 0.89, "r²SCAN-D4": 0.98, "B2GP-PLYP-D3(BJ)": 0.9, "CCSD(T)": 0.69}, {"member": "e⁻ + AlH(OEt) → Al(OEt) + H⁻ (X = OEt, ethoxo)", "ωB97M-V": 0.53, "PBE0-D3(BJ)": 0.89, "r²SCAN-D4": 0.99, "B2GP-PLYP-D3(BJ)": 0.91, "CCSD(T)": 0.7}, {"member": "e⁻ + AlH(OiPr) → Al(OiPr) + H⁻ (X = OiPr, isopropoxo)", "ωB97M-V": 0.52, "PBE0-D3(BJ)": 0.89, "r²SCAN-D4": 0.98, "B2GP-PLYP-D3(BJ)": 0.9, "CCSD(T)": 0.7}, {"member": "e⁻ + AlH(OtBu) → Al(OtBu) + H⁻ (X = OtBu, tert-butoxo)", "ωB97M-V": 0.52, "PBE0-D3(BJ)": 0.88, "r²SCAN-D4": 0.98, "B2GP-PLYP-D3(BJ)": 0.89, "CCSD(T)": 0.68}, {"member": "e⁻ + AlH(OSiH3) → Al(OSiH3) + H⁻ (X = OSiH3, siloxo)", "ωB97M-V": 0.51, "PBE0-D3(BJ)": 0.88, "r²SCAN-D4": 0.99, "B2GP-PLYP-D3(BJ)": 0.89, "CCSD(T)": 0.69}, {"member": "e⁻ + AlH(OSiMe3) → Al(OSiMe3) + H⁻ (X = OSiMe3, trimethylsiloxo)", "ωB97M-V": 0.52, "PBE0-D3(BJ)": 0.89, "r²SCAN-D4": 1.0, "B2GP-PLYP-D3(BJ)": 0.9, "CCSD(T)": 0.7}, {"member": "e⁻ + AlH(SH) → Al(SH) + H⁻ (X = SH, sulfanyl)", "ωB97M-V": 0.86, "PBE0-D3(BJ)": 1.24, "r²SCAN-D4": 1.35, "B2GP-PLYP-D3(BJ)": 1.24, "CCSD(T)": 1.03}, {"member": "e⁻ + AlH(SMe) → Al(SMe) + H⁻ (X = SMe, methanethiolato)", "ωB97M-V": 0.89, "PBE0-D3(BJ)": 1.25, "r²SCAN-D4": 1.36, "B2GP-PLYP-D3(BJ)": 1.26, "CCSD(T)": 1.07}], "agreement": {"margin": 0.05, "all methods": {"on_each_member's_sign": {"agree": 35, "disagree": 0}, "on_each_pair's_order": {"agree": 481, "disagree": 0, "too_close_to_tell": 114}}, "PBE0-D3(BJ) against ωB97M-V": {"on_each_member's_sign": {"agree": 35, "disagree": 0}, "on_each_pair's_order": {"agree": 492, "disagree": 0, "too_close_to_tell": 103}, "mean_difference": 0.36, "mean_absolute_difference_as_percent_of_the_mean_size": 42.8, "mean_absolute_difference_in_changes_between_members_as_percent_of_their_mean_size": 5.8}, "r²SCAN-D4 against ωB97M-V": {"on_each_member's_sign": {"agree": 35, "disagree": 0}, "on_each_pair's_order": {"agree": 490, "disagree": 0, "too_close_to_tell": 105}, "mean_difference": 0.466, "mean_absolute_difference_as_percent_of_the_mean_size": 55.4, "mean_absolute_difference_in_changes_between_members_as_percent_of_their_mean_size": 5.8}, "B2GP-PLYP-D3(BJ) against ωB97M-V": {"on_each_member's_sign": {"agree": 35, "disagree": 0}, "on_each_pair's_order": {"agree": 487, "disagree": 0, "too_close_to_tell": 108}, "mean_difference": 0.367, "mean_absolute_difference_as_percent_of_the_mean_size": 43.6, "mean_absolute_difference_in_changes_between_members_as_percent_of_their_mean_size": 7.3}, "CCSD(T) against ωB97M-V": {"on_each_member's_sign": {"agree": 35, "disagree": 0}, "on_each_pair's_order": {"agree": 484, "disagree": 0, "too_close_to_tell": 111}, "mean_difference": 0.16, "mean_absolute_difference_as_percent_of_the_mean_size": 19.0, "mean_absolute_difference_in_changes_between_members_as_percent_of_their_mean_size": 8.6}}}, {"quantity": "the threshold at 0 K of dissociative ionisation, in eV", "methods_and_checks": ["A threshold is the least energy that an electron has to bring for the parts at rest, with no barrier or resonance calculated, and a negative one means that the step gives out energy. Single points in PySCF, in a triple-zeta basis with diffuse functions (quadruple zeta for CCSD(T)), on ωB97X-D3(BJ) structures, with a shared spin–orbit shift and, unless the value is vertical, zero-point energy. A member may never have been made. Each ion has the lowest form that any start reached. Other isomers weren't searched for, and may lie lower. The check that follows covers only the members that are marked as within it. On 16 measured thresholds of dissociative ionisation (of halomethanes, three hydrides and three carbonyls), ωB97M-V is off by a mean of 0.25 eV (2.1%), which passes the limit of 3% that was set beforehand, as do its trends."], "members": [{"member": "e⁻ + AlCpH → AlCp⁺ + H + 2 e⁻ (X = Cp)", "ωB97M-V": 8.73, "PBE0-D3(BJ)": 8.68, "r²SCAN-D4": 8.73, "B2GP-PLYP-D3(BJ)": 8.67, "CCSD(T)": 8.77}, {"member": "e⁻ + AlH2 → AlH⁺ + H + 2 e⁻ (X = H)", "ωB97M-V": 10.12, "PBE0-D3(BJ)": 10.23, "r²SCAN-D4": 10.32, "B2GP-PLYP-D3(BJ)": 10.15, "CCSD(T)": 10.32}, {"member": "e⁻ + AlHMe → AlMe⁺ + H + 2 e⁻ (X = Me)", "ωB97M-V": 9.57, "PBE0-D3(BJ)": 9.65, "r²SCAN-D4": 9.76, "B2GP-PLYP-D3(BJ)": 9.61, "CCSD(T)": 9.78}, {"member": "e⁻ + AlHEt → AlEt⁺ + H + 2 e⁻ (X = Et)", "ωB97M-V": 9.31, "PBE0-D3(BJ)": 9.38, "r²SCAN-D4": 9.5, "B2GP-PLYP-D3(BJ)": 9.36, "CCSD(T)": 9.54}, {"member": "e⁻ + AlH(nPr) → Al(nPr)⁺ + H + 2 e⁻ (X = nPr, propyl)", "ωB97M-V": 9.19, "PBE0-D3(BJ)": 9.23, "r²SCAN-D4": 9.36, "B2GP-PLYP-D3(BJ)": 9.25, "CCSD(T)": 9.43}, {"member": "e⁻ + AlH(iPr) → Al(iPr)⁺ + H + 2 e⁻ (X = iPr, isopropyl)", "ωB97M-V": 9.03, "PBE0-D3(BJ)": 9.1, "r²SCAN-D4": 9.24, "B2GP-PLYP-D3(BJ)": 9.1, "CCSD(T)": 9.29}, {"member": "e⁻ + AlH(nBu) → Al(nBu)⁺ + H + 2 e⁻ (X = nBu, butyl)", "ωB97M-V": 9.07, "PBE0-D3(BJ)": 9.08, "r²SCAN-D4": 9.2, "B2GP-PLYP-D3(BJ)": 9.11, "CCSD(T)": 9.29}, {"member": "e⁻ + AlH(iBu) → Al(iBu)⁺ + H + 2 e⁻ (X = iBu, isobutyl)", "ωB97M-V": 9.06, "PBE0-D3(BJ)": 9.1, "r²SCAN-D4": 9.23, "B2GP-PLYP-D3(BJ)": 9.13, "CCSD(T)": 9.31}, {"member": "e⁻ + AlH(tBu) → Al(tBu)⁺ + H + 2 e⁻ (X = tBu, tert-butyl)", "ωB97M-V": 8.79, "PBE0-D3(BJ)": 8.86, "r²SCAN-D4": 9.01, "B2GP-PLYP-D3(BJ)": 8.88, "CCSD(T)": 9.08}, {"member": "e⁻ + AlH(CF3) → Al(CF3)⁺ + H + 2 e⁻ (X = CF3, trifluoromethyl)", "ωB97M-V": 10.33, "PBE0-D3(BJ)": 10.4, "r²SCAN-D4": 10.53, "B2GP-PLYP-D3(BJ)": 10.47, "CCSD(T)": 10.63}, {"member": "e⁻ + AlH(vinyl) → Al(vinyl)⁺ + H + 2 e⁻ (X = vinyl, vinyl)", "ωB97M-V": 9.63, "PBE0-D3(BJ)": 9.69, "r²SCAN-D4": 9.79, "B2GP-PLYP-D3(BJ)": 9.67, "CCSD(T)": 9.84}, {"member": "e⁻ + AlHPh → AlPh⁺ + H + 2 e⁻ (X = Ph)", "ωB97M-V": 9.4, "PBE0-D3(BJ)": 9.43, "r²SCAN-D4": 9.53, "B2GP-PLYP-D3(BJ)": 9.42, "CCSD(T)": 9.64}, {"member": "e⁻ + AlH(SiH3) → Al(SiH3)⁺ + H + 2 e⁻ (X = SiH3, silyl)", "ωB97M-V": 9.38, "PBE0-D3(BJ)": 9.5, "r²SCAN-D4": 9.65, "B2GP-PLYP-D3(BJ)": 9.4, "CCSD(T)": 9.59}, {"member": "e⁻ + AlH(SiMe3) → Al(SiMe3)⁺ + H + 2 e⁻ (X = SiMe3, trimethylsilyl)", "ωB97M-V": 8.69, "PBE0-D3(BJ)": 8.76, "r²SCAN-D4": 8.91, "B2GP-PLYP-D3(BJ)": 8.72, "CCSD(T)": 8.93}, {"member": "e⁻ + AlHF → AlF⁺ + H + 2 e⁻ (X = F)", "ωB97M-V": 10.98, "PBE0-D3(BJ)": 11.03, "r²SCAN-D4": 11.05, "B2GP-PLYP-D3(BJ)": 10.94, "CCSD(T)": 11.04}, {"member": "e⁻ + AlHCl → AlCl⁺ + H + 2 e⁻ (X = Cl)", "ωB97M-V": 10.63, "PBE0-D3(BJ)": 10.68, "r²SCAN-D4": 10.72, "B2GP-PLYP-D3(BJ)": 10.6, "CCSD(T)": 10.73}, {"member": "e⁻ + AlHBr → AlBr⁺ + H + 2 e⁻ (X = Br)", "ωB97M-V": 10.45, "PBE0-D3(BJ)": 10.5, "r²SCAN-D4": 10.56, "B2GP-PLYP-D3(BJ)": 10.43, "CCSD(T)": 10.57}, {"member": "e⁻ + AlHI → AlI⁺ + H + 2 e⁻ (X = I)", "ωB97M-V": 10.19, "PBE0-D3(BJ)": 10.23, "r²SCAN-D4": 10.3, "B2GP-PLYP-D3(BJ)": 10.14, "CCSD(T)": 10.28}, {"member": "e⁻ + AlH(NCO) → Al(NCO)⁺ + H + 2 e⁻ (X = NCO, isocyanato)", "ωB97M-V": 10.61, "PBE0-D3(BJ)": 10.63, "r²SCAN-D4": 10.66, "B2GP-PLYP-D3(BJ)": 10.56, "CCSD(T)": 10.69}, {"member": "e⁻ + AlH(NH2) → Al(NH2)⁺ + H + 2 e⁻ (X = NH2, amido)", "ωB97M-V": 10.09, "PBE0-D3(BJ)": 10.14, "r²SCAN-D4": 10.19, "B2GP-PLYP-D3(BJ)": 10.08, "CCSD(T)": 10.22}, {"member": "e⁻ + AlH(NHtBu) → Al(NHtBu)⁺ + H + 2 e⁻ (X = NHtBu, tert-butylamido)", "ωB97M-V": 9.49, "PBE0-D3(BJ)": 9.46, "r²SCAN-D4": 9.53, "B2GP-PLYP-D3(BJ)": 9.51, "CCSD(T)": 9.65}, {"member": "e⁻ + AlH(NMe2) → Al(NMe2)⁺ + H + 2 e⁻ (X = NMe2, dimethylamido)", "ωB97M-V": 9.32, "PBE0-D3(BJ)": 9.5, "r²SCAN-D4": 9.7, "B2GP-PLYP-D3(BJ)": 9.53, "CCSD(T)": 9.67}, {"member": "e⁻ + AlH(NEtMe) → Al(NEtMe)⁺ + H + 2 e⁻ (X = NEtMe, ethylmethylamido)", "ωB97M-V": 9.23, "PBE0-D3(BJ)": 9.39, "r²SCAN-D4": 9.6, "B2GP-PLYP-D3(BJ)": 9.44, "CCSD(T)": 9.57}, {"member": "e⁻ + AlH(NEt2) → Al(NEt2)⁺ + H + 2 e⁻ (X = NEt2, diethylamido)", "ωB97M-V": 9.29, "PBE0-D3(BJ)": 9.27, "r²SCAN-D4": 9.34, "B2GP-PLYP-D3(BJ)": 9.31, "CCSD(T)": 9.46}, {"member": "e⁻ + AlH(NiPr2) → Al(NiPr2)⁺ + H + 2 e⁻ (X = NiPr2, diisopropylamido)", "ωB97M-V": 9.07, "PBE0-D3(BJ)": 9.02, "r²SCAN-D4": 9.1, "B2GP-PLYP-D3(BJ)": 9.09, "CCSD(T)": 9.25}, {"member": "e⁻ + AlH(OH) → Al(OH)⁺ + H + 2 e⁻ (X = OH, hydroxo)", "ωB97M-V": 10.37, "PBE0-D3(BJ)": 10.4, "r²SCAN-D4": 10.42, "B2GP-PLYP-D3(BJ)": 10.31, "CCSD(T)": 10.42}, {"member": "e⁻ + AlH(OMe) → Al(OMe)⁺ + H + 2 e⁻ (X = OMe, methoxo)", "ωB97M-V": 10.12, "PBE0-D3(BJ)": 10.15, "r²SCAN-D4": 10.16, "B2GP-PLYP-D3(BJ)": 10.03, "CCSD(T)": 10.16}, {"member": "e⁻ + AlH(OEt) → Al(OEt)⁺ + H + 2 e⁻ (X = OEt, ethoxo)", "ωB97M-V": 10.03, "PBE0-D3(BJ)": 10.04, "r²SCAN-D4": 10.06, "B2GP-PLYP-D3(BJ)": 9.94, "CCSD(T)": 10.08}, {"member": "e⁻ + AlH(OiPr) → Al(OiPr)⁺ + H + 2 e⁻ (X = OiPr, isopropoxo)", "ωB97M-V": 9.95, "PBE0-D3(BJ)": 9.95, "r²SCAN-D4": 9.97, "B2GP-PLYP-D3(BJ)": 9.86, "CCSD(T)": 10.01}, {"member": "e⁻ + AlH(OtBu) → Al(OtBu)⁺ + H + 2 e⁻ (X = OtBu, tert-butoxo)", "ωB97M-V": 9.88, "PBE0-D3(BJ)": 9.88, "r²SCAN-D4": 9.9, "B2GP-PLYP-D3(BJ)": 9.78, "CCSD(T)": 9.93}, {"member": "e⁻ + AlH(OSiH3) → Al(OSiH3)⁺ + H + 2 e⁻ (X = OSiH3, siloxo)", "ωB97M-V": 10.27, "PBE0-D3(BJ)": 10.29, "r²SCAN-D4": 10.34, "B2GP-PLYP-D3(BJ)": 10.19, "CCSD(T)": 10.33}, {"member": "e⁻ + AlH(OSiMe3) → Al(OSiMe3)⁺ + H + 2 e⁻ (X = OSiMe3, trimethylsiloxo)", "ωB97M-V": 9.93, "PBE0-D3(BJ)": 9.91, "r²SCAN-D4": 9.96, "B2GP-PLYP-D3(BJ)": 9.86, "CCSD(T)": 10.01}, {"member": "e⁻ + AlH(SH) → Al(SH)⁺ + H + 2 e⁻ (X = SH, sulfanyl)", "ωB97M-V": 10.19, "PBE0-D3(BJ)": 10.27, "r²SCAN-D4": 10.35, "B2GP-PLYP-D3(BJ)": 10.2, "CCSD(T)": 10.36}, {"member": "e⁻ + AlH(SMe) → Al(SMe)⁺ + H + 2 e⁻ (X = SMe, methanethiolato)", "ωB97M-V": 9.89, "PBE0-D3(BJ)": 9.95, "r²SCAN-D4": 10.05, "B2GP-PLYP-D3(BJ)": 9.91, "CCSD(T)": 10.08}], "agreement": {"margin": 0.05, "all methods": {"on_each_member's_sign": {"agree": 34, "disagree": 0}, "on_each_pair's_order": {"agree": 516, "disagree": 10, "too_close_to_tell": 35}}, "PBE0-D3(BJ) against ωB97M-V": {"on_each_member's_sign": {"agree": 34, "disagree": 0}, "on_each_pair's_order": {"agree": 524, "disagree": 2, "too_close_to_tell": 35}, "mean_difference": 0.0441, "mean_absolute_difference_as_percent_of_the_mean_size": 0.6, "mean_absolute_difference_in_changes_between_members_as_percent_of_their_mean_size": 8.2}, "r²SCAN-D4 against ωB97M-V": {"on_each_member's_sign": {"agree": 34, "disagree": 0}, "on_each_pair's_order": {"agree": 517, "disagree": 8, "too_close_to_tell": 36}, "mean_difference": 0.131, "mean_absolute_difference_as_percent_of_the_mean_size": 1.3, "mean_absolute_difference_in_changes_between_members_as_percent_of_their_mean_size": 15.3}, "B2GP-PLYP-D3(BJ) against ωB97M-V": {"on_each_member's_sign": {"agree": 34, "disagree": 0}, "on_each_pair's_order": {"agree": 523, "disagree": 4, "too_close_to_tell": 34}, "mean_difference": 0.0109, "mean_absolute_difference_as_percent_of_the_mean_size": 0.6, "mean_absolute_difference_in_changes_between_members_as_percent_of_their_mean_size": 12.2}, "CCSD(T) against ωB97M-V": {"on_each_member's_sign": {"agree": 34, "disagree": 0}, "on_each_pair's_order": {"agree": 522, "disagree": 4, "too_close_to_tell": 35}, "mean_difference": 0.167, "mean_absolute_difference_as_percent_of_the_mean_size": 1.7, "mean_absolute_difference_in_changes_between_members_as_percent_of_their_mean_size": 15.2}}}, {"quantity": "the threshold at 0 K of dissociative attachment, with the electron on what remains, in eV", "methods_and_checks": ["A threshold is the least energy that an electron has to bring for the parts at rest, with no barrier or resonance calculated, and a negative one means that the step gives out energy. Single points in PySCF, in a triple-zeta basis with diffuse functions (quadruple zeta for CCSD(T)), on ωB97X-D3(BJ) structures, with a shared spin–orbit shift and, unless the value is vertical, zero-point energy. A member may never have been made. Each ion has the lowest form that any start reached. Other isomers weren't searched for, and may lie lower. Thresholds of attachment aren't checked against measurements."], "members": [{"member": "e⁻ + AlH2 → AlH⁻ + H (X = H)", "ωB97M-V": 1.87, "PBE0-D3(BJ)": 1.78, "r²SCAN-D4": 1.89, "B2GP-PLYP-D3(BJ)": 1.93, "CCSD(T)": 1.82}, {"member": "e⁻ + AlH(CF3) → Al(CF3)⁻ + H (X = CF3, trifluoromethyl)", "ωB97M-V": 1.2, "PBE0-D3(BJ)": 1.15, "r²SCAN-D4": 1.25, "B2GP-PLYP-D3(BJ)": 1.22, "CCSD(T)": 1.15}, {"member": "e⁻ + AlH(vinyl) → Al(vinyl)⁻ + H (X = vinyl, vinyl)", "ωB97M-V": 1.83, "PBE0-D3(BJ)": 1.72, "r²SCAN-D4": 1.79, "B2GP-PLYP-D3(BJ)": 1.87, "CCSD(T)": 1.79}, {"member": "e⁻ + AlHPh → AlPh⁻ + H (X = Ph)", "ωB97M-V": 1.7, "PBE0-D3(BJ)": 1.59, "r²SCAN-D4": 1.66, "B2GP-PLYP-D3(BJ)": 1.73, "CCSD(T)": 1.66}, {"member": "e⁻ + AlH(SiH3) → Al(SiH3)⁻ + H (X = SiH3, silyl)", "ωB97M-V": 1.47, "PBE0-D3(BJ)": 1.38, "r²SCAN-D4": 1.48, "B2GP-PLYP-D3(BJ)": 1.51, "CCSD(T)": 1.43}, {"member": "e⁻ + AlH(SiMe3) → Al(SiMe3)⁻ + H (X = SiMe3, trimethylsilyl)", "ωB97M-V": 1.76, "PBE0-D3(BJ)": 1.68, "r²SCAN-D4": 1.77, "B2GP-PLYP-D3(BJ)": 1.75, "CCSD(T)": 1.66}, {"member": "e⁻ + AlHCl → AlCl⁻ + H (X = Cl)", "ωB97M-V": 1.33, "PBE0-D3(BJ)": 1.27, "r²SCAN-D4": 1.42, "B2GP-PLYP-D3(BJ)": 1.38, "CCSD(T)": 1.34}, {"member": "e⁻ + AlHBr → AlBr⁻ + H (X = Br)", "ωB97M-V": 1.22, "PBE0-D3(BJ)": 1.16, "r²SCAN-D4": 1.31, "B2GP-PLYP-D3(BJ)": 1.25, "CCSD(T)": 1.22}, {"member": "e⁻ + AlHI → AlI⁻ + H (X = I)", "ωB97M-V": 1.07, "PBE0-D3(BJ)": 1.01, "r²SCAN-D4": 1.16, "B2GP-PLYP-D3(BJ)": 1.1, "CCSD(T)": 1.06}, {"member": "e⁻ + AlH(NCO) → Al(NCO)⁻ + H (X = NCO, isocyanato)", "ωB97M-V": 1.32, "PBE0-D3(BJ)": 1.25, "r²SCAN-D4": 1.41, "B2GP-PLYP-D3(BJ)": 1.35, "CCSD(T)": 1.28}, {"member": "e⁻ + AlH(SH) → Al(SH)⁻ + H (X = SH, sulfanyl)", "ωB97M-V": 1.47, "PBE0-D3(BJ)": 1.39, "r²SCAN-D4": 1.52, "B2GP-PLYP-D3(BJ)": 1.49, "CCSD(T)": 1.44}, {"member": "e⁻ + AlH(SMe) → Al(SMe)⁻ + H (X = SMe, methanethiolato)", "ωB97M-V": 1.44, "PBE0-D3(BJ)": 1.36, "r²SCAN-D4": 1.48, "B2GP-PLYP-D3(BJ)": 1.46, "CCSD(T)": 1.41}], "agreement": {"margin": 0.05, "all methods": {"on_each_member's_sign": {"agree": 12, "disagree": 0}, "on_each_pair's_order": {"agree": 58, "disagree": 0, "too_close_to_tell": 8}}, "PBE0-D3(BJ) against ωB97M-V": {"on_each_member's_sign": {"agree": 12, "disagree": 0}, "on_each_pair's_order": {"agree": 59, "disagree": 0, "too_close_to_tell": 7}, "mean_difference": -0.0783, "mean_absolute_difference_as_percent_of_the_mean_size": 5.3, "mean_absolute_difference_in_changes_between_members_as_percent_of_their_mean_size": 7.3}, "r²SCAN-D4 against ωB97M-V": {"on_each_member's_sign": {"agree": 12, "disagree": 0}, "on_each_pair's_order": {"agree": 59, "disagree": 0, "too_close_to_tell": 7}, "mean_difference": 0.0383, "mean_absolute_difference_as_percent_of_the_mean_size": 3.5, "mean_absolute_difference_in_changes_between_members_as_percent_of_their_mean_size": 17.8}, "B2GP-PLYP-D3(BJ) against ωB97M-V": {"on_each_member's_sign": {"agree": 12, "disagree": 0}, "on_each_pair's_order": {"agree": 59, "disagree": 0, "too_close_to_tell": 7}, "mean_difference": 0.03, "mean_absolute_difference_as_percent_of_the_mean_size": 2.1, "mean_absolute_difference_in_changes_between_members_as_percent_of_their_mean_size": 6.2}, "CCSD(T) against ωB97M-V": {"on_each_member's_sign": {"agree": 12, "disagree": 0}, "on_each_pair's_order": {"agree": 59, "disagree": 0, "too_close_to_tell": 7}, "mean_difference": -0.035, "mean_absolute_difference_as_percent_of_the_mean_size": 2.5, "mean_absolute_difference_in_changes_between_members_as_percent_of_their_mean_size": 9.8}}}]}